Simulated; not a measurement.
{"formula": "SrLa3VO8", "space_group": "Cmcm", "property": "relaxed structure and formation energy", "method": {"name": "r²SCAN", "program": "dft", "known_error": "On oxides and halides in our tests, it missed measured formation enthalpies by 0.07 eV per atom and volumes by 1% on average. Its competing phases and elements may have used any of our builds. Put on one zero, their energies agreed within 0.13 meV per atom in nine of ten, but about one magnetic run in fifty ended in another state."}, "notes": ["A learned potential took the relaxation's first steps, and DFT finished it. No distortion of lower symmetry was looked for, except any that an order of spins or orbitals brings, so the crystal may be unstable against one.", "The hull is built from a list of measured and predicted phases of these elements, in the same method. Most of those were relaxed by a learned potential and then loosely by DFT, which in a few left the potential's cell as it was.", "In our tests the cohesive energies of 22 transition metals missed by 0.4 eV per atom on average, and a compound carries its elements' errors in proportion.", "A label such as La1 counts that element's sites, in the structure's order.", "Our list of phases has no other structure of this formula, so none was compared.", "In our tests on thirteen oxides of pentavalent V, the gap in r²SCAN was from 13% narrower than the measured one to 30% wider, and more often wider."], "values": {"formation_energy_eV_per_atom": -3.446, "energy_above_hull_meV_per_atom": 0, "cohesive_energy_eV_per_atom": 6.6, "band_gap_eV": 2.93, "gap_is_direct": true, "least_direct_gap_eV": 2.93, "density_g_per_cm3": 5.38, "volume_Å3_per_atom": 16.22, "magnetic_order": "none", "dimensions_of_bonding": 3, "is_polar": false, "nearest_neighbours_Å": {"V–O": 1.7, "La–O": 2.36, "Sr–O": 2.37}, "neighbours": {"Sr": "6 O (2 at 2.37, 2 at 2.56 and 2 at 2.95 Å) [4 more O at 3.32 Å]", "La1": "8 O (2 at 2.39, 4 at 2.48 and 2 at 3.26 Å) [distorted LaO₈ cube]", "La2": "7 O (4 at 2.36 to 2.37 and 3 at 2.67 to 2.76 Å)", "V": "4 O (2 at 1.70 and 2 at 1.73 Å) [VO₄ tetrahedron]", "O1": "4 La (2 at 2.37 and 2 at 2.48 Å)", "O2": "1 V at 1.70 Å, 1 Sr at 2.56 Å and 1 La at 2.76 Å", "O3": "1 V at 1.73 Å, 3 La (2 at 2.67 and 1 at 3.26 Å) and 1 Sr at 2.95 Å", "O4": "3 La (2 at 2.36 and 1 at 2.39 Å) and 1 Sr at 2.37 Å"}, "shortest_distances_of_other_pairs_Å": {"Sr–V": 3.36, "La–La": 3.63, "Sr–La": 3.74, "La–V": 3.88}, "lowest_mixture_of_other_formulas": [{"formula": "La2O3", "space_group": "P-3m1", "share_of_atoms": 0.513, "formation_energy_eV_per_atom": -3.683, "structure_is_from": "the Materials Project"}, {"formula": "Sr3V2O8", "space_group": "R-3m", "share_of_atoms": 0.333, "formation_energy_eV_per_atom": -3.125, "structure_is_from": "the Materials Project"}, {"formula": "LaVO4", "space_group": "I4_1/amd", "share_of_atoms": 0.154, "formation_energy_eV_per_atom": -3.287, "structure_is_from": "the Materials Project"}], "energy_above_that_mixture_meV_per_atom": -10}, "structure": {"cell": {"a": 5.924, "b": 18.389, "c": 7.742}, "sites": [["Sr", "4c", 0, 0.218, 0.25], ["La", "4c", 0, 0.0147, 0.25], ["La", "8f", 0, 0.3978, 0.5156], ["V", "4c", 0, 0.8038, 0.25], ["O", "8e", 0.2565, 0, 0], ["O", "8f", 0, 0.2499, 0.5714], ["O", "8g", 0.2446, 0.8557, 0.25], ["O", "8g", 0.25, 0.617, 0.25]], "relaxed_in": "r²SCAN", "before_relaxation": {"source": "a guess, made by putting other elements into another crystal's structure, and relaxing or resizing it with learned potentials", "space_group": "Cmcm", "cell": {"a": 5.922, "b": 18.463, "c": 7.707}, "sites": [["Sr", "4c", 0, 0.218, 0.25], ["La", "4c", 0, 0.0156, 0.25], ["La", "8f", 0, 0.3983, 0.5153], ["V", "4c", 0, 0.8043, 0.25], ["O", "8e", 0.2567, 0, 0], ["O", "8f", 0, 0.2499, 0.5705], ["O", "8g", 0.2459, 0.8562, 0.25], ["O", "8g", 0.2494, 0.617, 0.25]]}}, "notes_on_the_results": {"notes": ["Through its 6 O, Sr shares faces with 2 La, an edge with 1 La, and corners with 6 La and 4 V. Through its 8 O, La1 shares edges with 1 Sr, 10 La and 1 V, and corners with 2 Sr. Through its 7 O, La2 shares a face with 1 Sr, edges with 7 La, and corners with 2 Sr and 3 V. Through its 4 O, V shares an edge with 1 La, and corners with 4 Sr and 6 La.", "The formation energy is relative to fcc Sr (ferromagnetic in r²SCAN, unlike the real metal; the moments lower that metal by about 8 meV per Sr atom), double hcp La, bcc V and O₂ molecules.", "The LaVO₄ in the mixture lies 10 meV per atom below a measured form, which is in space group P2_1/c (COD 2300278).", "The relaxed crystal is itself among the listed phases, one built by analogy with a form of PbLa₃VO₈.", "No moments survive from a start with parallel spins.", "The band gap is direct, at the zone-boundary point k = (0, 1, 0). The conduction bands are as low at Γ, to within 0.01 eV. Here k is in the reciprocal axes of the conventional cell."]}, "run_times": {"relaxation_and_ground_state": ["The learned potential PET-OMat, first guess at the structure, which DFT may not use (26 atoms): 19 s on 4 vCPUs (AMD EPYC).", "r²SCAN single point (26 atoms, 24 k-points, spin-polarised): 28 s on 4 vCPUs (AMD EPYC).", "r²SCAN single point (26 atoms, 120 k-points): 15 s on 16 vCPUs (AMD EPYC).", "r²SCAN relaxation (26 atoms, 24 k-points, 7 steps): 16 s on 16 vCPUs (AMD EPYC).", "r²SCAN single point with band energies, 2 runs (26 atoms, 24 k-points): 10 s (bands at 23 k-points) and 22 s (bands at 49 k-points) on 16 vCPUs (AMD EPYC).", "r²SCAN single point with band energies (26 atoms, 24 k-points, bands at 6 k-points): 21 s on 4 vCPUs (AMD EPYC).", "Together these used 21 vCPU-minutes."]}}